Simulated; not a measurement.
{"formula": "PrP3O9·3H2O", "space_group": "P-6", "property": "piezoelectric response", "method": {"name": "r²SCAN, from the Berry phases and stresses of strained cells, the Born charges and the vibrations at Γ, at 0 K", "program": "our DFT code", "known_error": "In our tests of r²SCAN on three crystals like wurtzite, d₃₃ was 2 to 20% from the measured one, and a soft crystal's coefficients, or those whose electrons' and atoms' parts largely cancel, can be much further off; none of those tests used our PAW files with 4f in the core."}, "notes": ["The H nuclei's zero-point motion is left out, and can change the response greatly where a hydrogen bond is short or a group of atoms turns easily.", "The coefficients are the independent ones of one domain, in Voigt's notation, with x along a and y in the plane of a and b. e is for a held strain, and d for a free crystal. Both change sign in the inverted crystal.", "The remaining notes are on the crystal's structure and ground state.", "Pr is calculated as trivalent, with its 4f electrons held in the core, so their moment and levels are left out. Its PAW file is pslibrary's, regenerated with an added f projector that was set by agreement with VASP.", "Pr's filled 4f level can really lie above the anions' bands, and narrow the gap greatly.", "The gap in r²SCAN is usually too narrow, unless a real 4f level lies inside it."], "values": {"largest_longitudinal_e_C_per_m2": 0.2, "largest_longitudinal_d_pC_per_N": 3.4, "largest_shear_d_pC_per_N": 6.7, "size_of_hydrostatic_d_pC_per_N": 0.0, "largest_longitudinal_g_mV_m_per_N": 58.0, "largest_thickness_coupling_k2_percent": 1.0, "largest_shear_thickness_coupling_k2_percent": 2.3, "largest_clamped_film_e31f_C_per_m2": 0.22, "largest_harvesting_figure_GPa": 0.86, "e_C_per_m2": {"e11": -0.18, "e22": 0.09}, "d_pC_per_N": {"d11": -3.0, "d22": 1.5}, "elastic_constants_GPa": {"C11": 67.0, "C12": 8.3, "C13": 41.2, "C33": 149, "C44": 11.1}}, "structure": {"cell": {"a": 6.672, "c": 6.137}, "sites": [["Pr", "1a", 0, 0, 0], ["H", "6l", 0.0402, 0.4929, 0.1242], ["P", "3k", 0.386, 0.279, 0.5], ["O", "3j", 0.0325, 0.3999, 0], ["O", "3k", 0.476, 0.0974, 0.5], ["O", "6l", 0.2668, 0.2617, 0.2905]], "relaxed_in": "r²SCAN", "starting_structure": "a calculated one from the Materials Project"}, "ground_state": {"method": "r²SCAN", "program": "our DFT code", "energy_above_hull_meV_per_atom": 30, "magnetic_order_without_4f_moments": "none"}, "notes_on_the_results": {"notes": ["The longitudinal e is largest in size along (x, y, z) = (0.36, 0.93, 0.00), at +0.20 C/m². Of that, −0.14 comes from the electrons with the atoms held, and +0.34 from the atoms' shifts, to which the vibration at 1025 cm⁻¹ (79% O and 21% P, by kinetic energy) gives +0.21.", "A plate's most nearly longitudinal thickness vibration has a coupling k² of up to 1.0%, with the plate's normal along (x, y, z) = (0.36, 0.93, 0.00). Along it, the static permittivity with the cell held is 6.4, and the stiffness against stretching is 67 GPa. A shear thickness vibration's k² is up to 2.3%, with the normal along (x, y, z) = (0.78, 0.63, 0.00). Its motion is along (x, y, z) = (−0.63, 0.78, 0.00), with an e of 0.20 C/m² in size and a stiffness at zero field of 29.3 GPa. The static permittivity along that normal is 6.4.", "In a film that its substrate holds in the plane, the transverse coefficient e₃₁,f, which is the charge on its faces for a stretch in the plane, is up to 0.22 C/m² in size, with the film's normal along (x, y, z) = (0.36, 0.93, 0.00). With that normal, e₃₁,f is −0.22 C/m² for a stretch along (x, y, z) = (0.93, −0.36, 0.00), against −0.12 for one across that. Of the −0.22, +0.15 comes from the electrons with the atoms held, and −0.37 from the atoms' shifts, to which the vibration at 1025 cm⁻¹ (79% O and 21% P, by kinetic energy) gives −0.24. The harvesting figure e₃₁,f²/ε is up to 0.86 GPa, with the normal along (x, y, z) = (0.36, 0.93, 0.00), where the film's relative permittivity is 6.5.", "In size, the largest longitudinal d is 3.4 pC/N, along (x, y, z) = (0.36, 0.93, 0.00). The largest voltage coefficient g of a plate with electrodes on its faces, which is d over the free crystal's permittivity, both along its normal, is 58.0 mV m/N, along (x, y, z) = (0.36, 0.93, 0.00). The largest shear coefficient of any cut is 6.7 pC/N in size, with the field along (x, y, z) = (0.78, 0.63, 0.00), and the shear in a plane that contains the field. The crystal isn't polar, so an equal pressure on all sides gives no polarisation."]}, "run_times": {"this_property": ["Our DFT code, r²SCAN DFPT Γ-point phonons, permittivity and Born charges with their ground state (22 atoms, 4×4×4 k-mesh): 5.2 min on 16 vCPUs (AMD EPYC).", "Our DFT code, r²SCAN single point with Berry-phase polarisation, 3 runs (22 atoms, 4×4×4 k-mesh): 10 to 12 s each on 4 vCPUs (AMD EPYC), summing to 33 s.", "Our DFT code, r²SCAN single point with Berry-phase polarisation, 2 runs (22 atoms, 4×4×4 k-mesh): 9 s each on 16 vCPUs (AMD EPYC).", "Together these used 91 vCPU-minutes."]}}